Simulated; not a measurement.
{"formula": "Nd2Ti2O5S2", "space_group": "I4/mmm", "property": "lattice thermal conductivity", "of": {"temperature_K": 600}, "method": {"name": "the phonons' Boltzmann equation with three-phonon, four-phonon and isotope scattering, and wave-like tunnelling between branches, on forces from r²SCAN", "program": "Our DFT code, phono3py 4.13 and FourPhonon 1.3, with our own scripts for the force constants", "known_error": "In our tests near 300 K, some in PBEsol, crystals that were too anharmonic for this method or had imaginary modes came out at 0.3 to 4 times the measured value."}, "notes": ["An element's sites are numbered in the order in which the structure lists them.", "Wavevectors q are in the reciprocal axes of the conventional cell.", "Our tests of these vibrations against measurement had no crystal with a partly filled 4f shell in the core.", "The remaining notes are on the crystal's structure and ground state.", "Nd is calculated as trivalent, with its 4f electrons held in the core, so their moment and levels are left out. Its PAW file is pslibrary's, regenerated with an added f projector that was set by agreement with VASP.", "The gap in r²SCAN is typically 20 to 30% too narrow, by our tests."], "caution": "Some of these results are doubtful; see the notes after them.", "values": {"conductivity_W_per_m_K": null}, "structure": {"cell": {"a": 3.847, "c": 23.306}, "sites": [["Nd", "4e", 0, 0, 0.3349], ["Ti", "4e", 0, 0, 0.0769], ["O", "2a", 0, 0, 0], ["O", "8g", 0, 0.5, 0.0958], ["S", "4e", 0, 0, 0.2032]], "relaxed_in": "r²SCAN", "starting_structure": "a measured one from the Crystallography Open Database"}, "ground_state": {"method": "r²SCAN", "program": "our DFT code", "energy_above_hull_meV_per_atom": 0, "magnetic_order_without_4f_moments": "none"}, "notes_on_the_results": {"notes": ["The conductivity isn't settled, since at 600 K the calculated widths of its phonons are on average 9.2% of their frequencies, and we trust this perturbation theory only up to 8%. The fitted force constants give no imaginary phonon.", "The solution itself came to 2.68 W/(m K), as a mean over directions. That and the figures below may be far off, and count as no values. In our tests, crystals that were too anharmonic mostly came out at 0.4 to 0.9 times their measured conductivities, but CuI at 4 times. The force constants were fitted to the forces in 80 randomly displaced supercells, with Born charges found by perturbation theory in our DFT code with r²SCAN.", "By direction, the solution came to 3.36 W/(m K) in the plane of a and b, and 1.32 along c.", "The heat capacity is 2.50 MJ/(m³ K). In displacements as large as classical thermal motion's, the cubic forces are 22% of the harmonic ones. The strongest bonds set that figure, which says little of a loosely held atom. Over all the modes, most of which carry little heat, the phonons' widths are on average 9.2% of their frequencies. Four-phonon collisions make 17% of the scattering of those that carry the heat.", "Half of the heat is carried by phonons below 83 cm⁻¹, and nine tenths below 350, in a spectrum that reaches 1025 and whose widest gap runs from 739 to 836. Half is carried by free paths of over 4.8 nm, in modes that hold 2.3% of the heat capacity. Half is carried by phonons that are faster than 3.1 km/s, and half by those that live longer than 1.9 ps. These medians follow whichever modes still carry the heat, so more scattering can raise them. Those figures are of the mean over directions. In the worst one, half of the heat is carried by modes that hold 0.12% of the heat capacity, and the carriers' velocities have a median component that way of 2.5 km/s, and their lifetimes a median of 6.3 ps. In the best, those are 1.9%, 2.6 km/s and 1.6 ps.", "By frequency, in steps of 50 cm⁻¹ from zero, the shares of the heat are 25, 31, 15, 4, 5, 5, 5, 4 and 1%, with 4% above 450. By branch, counted from the lowest at each wavevector, the first 6 carry 24, 14, 13, 6, 6 and 3%, and the other 27 together 33%.", "These are the 8 modes with the largest shares of the heat on this mesh of 726 wavevectors, each with its number of equivalent wavevectors, its frequency, speed and lifetime, and their joint share: branch 1 at q = (1/11, 0, 0), ×4, 25 cm⁻¹, 3.3 km/s, 30 ps, 4.8%; branch 3 at q = (1/11, 0, 1/3), ×8, 59 cm⁻¹, 6.0 km/s, 2.9 ps, 2.5%; branch 2 at q = (1/11, 0, 1/3), ×8, 39 cm⁻¹, 4.1 km/s, 6.6 ps, 2.5%; branch 1 at q = (1/11, 1/11, 0), ×4, 36 cm⁻¹, 3.3 km/s, 20 ps, 2.5%; branch 1 at q = (1/11, 1/11, 1/3), ×8, 39 cm⁻¹, 3.1 km/s, 11 ps, 2.2%; branch 3 at q = (1/11, 0, 0), ×4, 54 cm⁻¹, 6.5 km/s, 3.1 ps, 2.0%; branch 2 at q = (1/11, 0, 0), ×4, 36 cm⁻¹, 4.3 km/s, 6.3 ps, 1.6%; branch 3 at q = (0, 0, 1/3), ×2, 27 cm⁻¹, 5.6 km/s, 15 ps, 1.6%. The modes nearest Γ also stand for the longer waves that the mesh misses, so their shares, and those of the lowest frequencies, depend on the mesh. The four-phonon rates are sampled at random, so the lifetime and share of a mode that is scattered mostly that way can be far off.", "It would be 20% higher without four-phonon scattering, the same with one isotope of each element, and 4% lower by relaxation times, which treat every collision as resisting the flow. Tunnelling between modes gives 24% of it, or 0.65 W/(m K), which is left out of the shares of the heat above. Our own correction for the longest sound waves, which phono3py's mesh samples poorly, gives 7% of the conductivity. In grains of 100 nm, whose walls scatter every phonon, it is 2.40 W/(m K), or 90% as much. That includes 0.65 W/(m K) of tunnelling, which was calculated again with the walls' scattering added to the modes' widths. Of the heat in those grains, tunnelling aside, half is carried below 100 cm⁻¹ and nine tenths below 358, and the lowest three branches carry 45%. With tunnelling, the conductivity within such a grain is 3.05 W/(m K) along a, 3.05 along b and 1.10 along c. Tunnelling isn't calculated again for the mean values without four-phonon scattering and with one isotope of each element, but is held at 0.65 W/(m K).", "By the fitted force constants, the lowest optical mode at Γ is 62 cm⁻¹, moving the atoms mostly perpendicular to c, with 65% of its kinetic energy on Nd, 15% on Ti and 11% on O (11% on O2); and the lowest mode of the waves that double the cell, at the zone-boundary point q = (0, 0, 1), is 35 cm⁻¹, moving the atoms mostly perpendicular to c, with 64% of its kinetic energy on Nd, 14% on S and 12% on O (12% on O2). Under 40 cm⁻¹ the fit can be off by tens of cm⁻¹, and can hide a weak instability. A mode can be low because its atoms are heavy, so these shares needn't show which atom is held most loosely.", "At 600 K its phonons are strongly damped. Heat then also shifts their frequencies, which is left out, and can change the value by a third or more. The 4f levels of Nd, which scatter phonons and hold heat in a real crystal, are left out.", "A separate calculation of its harmonic spectrum, by frozen waves, found no imaginary mode at its own wavevectors."]}, "run_times": {"this_property": ["Drawing of randomly displaced supercells: 1 s on 4 vCPUs (AMD EPYC).", "Our DFT code, r²SCAN single point, 70 runs: from 10 s (44 atoms, 12 k-points) to 35 s (55 atoms, 2×2×2 k-mesh) on 16 vCPUs, summing to 16 min.", "Our DFT code, r²SCAN single point, 14 runs (33 atoms, 12 k-points): 21 to 28 s each on 4 vCPUs (AMD EPYC), summing to 5.7 min.", "Our DFT code, r²SCAN DFPT permittivity and Born charges with their ground state (11 atoms, 128 k-points, 512-point k-mesh for the field's response in a reduced basis, 1,536-point k-mesh for the sum of the electric susceptibility): 3.6 min on 16 vCPUs (AMD EPYC).", "phono3py and FourPhonon, phonon Boltzmann transport with three-phonon scattering and randomly sampled four-phonon processes, after a fit of force constants to given forces (11 atoms, 726 three-phonon q-points): 3.8 min on 16 vCPUs (AMD EPYC).", "Together these used 6.7 vCPU-hours."]}}